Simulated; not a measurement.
{"formula": "SiO2", "space_group": "C2/m", "property": "relaxed structure and formation energy", "method": {"name": "r²SCAN", "program": "dft", "known_error": "On oxides and halides in our tests, it missed measured formation enthalpies by 0.07 eV per atom and volumes by 1% on average. Its competing phases and elements may have used any of our builds. Put on one zero, their energies agreed within 0.13 meV per atom in nine of ten, but about one magnetic run in fifty ended in another state."}, "notes": ["A learned potential took the relaxation's first steps, and DFT finished it. No distortion of lower symmetry was looked for, except any that an order of spins or orbitals brings, so the crystal may be unstable against one.", "The hull is built from a list of measured and predicted phases of these elements, in the same method. Most of those were relaxed by a learned potential and then loosely by DFT, which in a few left the potential's cell as it was.", "A label such as Si1 counts that element's sites, in the structure's order.", "The formation energy is relative to diamond Si and O₂ molecules.", "A real form can lie above another if it is made at high pressure or temperature. DFT can also misrank two forms, as r²SCAN puts rutile above anatase, and hcp Co above bcc.", "The gap in r²SCAN is typically 20 to 30% too narrow, by our tests."], "structure": {"cell": {"a": 10.447, "b": 15.105, "c": 8.938, "beta": 105.59}, "sites": [["Si", "8j", 0.0976, 0.1023, 0.3108], ["Si", "8j", 0.148, 0.2557, 0.1051], ["Si", "8j", 0.1958, 0.1025, 0.6702], ["O", "4e", 0.25, 0.25, 0], ["O", "4g", 0, 0.2745, 0], ["O", "4i", 0.1197, 0, 0.2728], ["O", "4i", 0.2373, 0, 0.7037], ["O", "8j", 0.0591, 0.122, 0.7166], ["O", "8j", 0.1541, 0.163, 0.1961], ["O", "8j", 0.1761, 0.1241, 0.4886], ["O", "8j", 0.1886, 0.3358, 0.228]], "relaxed_in": "r²SCAN", "before_relaxation": {"source": "a measured one from the Crystallography Open Database", "space_group": "C2/m", "cell": {"a": 10.336, "b": 15.018, "c": 8.864, "beta": 105.36}, "sites": [["Si", "8j", 0.1, 0.1011, 0.3085], ["Si", "8j", 0.1486, 0.2558, 0.1082], ["Si", "8j", 0.1957, 0.1003, 0.6684], ["O", "4e", 0.25, 0.25, 0], ["O", "4g", 0, 0.279, 0], ["O", "4i", 0.1205, 0, 0.2672], ["O", "4i", 0.2394, 0, 0.7134], ["O", "8j", 0.0583, 0.1199, 0.7192], ["O", "8j", 0.1569, 0.1635, 0.1964], ["O", "8j", 0.1797, 0.1233, 0.4863], ["O", "8j", 0.1928, 0.3381, 0.2242]]}}, "values": {"formation_energy_eV_per_atom": -3.001, "energy_above_hull_meV_per_atom": 21, "cohesive_energy_eV_per_atom": 6.45, "band_gap_eV": 6.32, "gap_is_direct": true, "least_direct_gap_eV": 6.32, "density_g_per_cm3": 1.76, "volume_Å3_per_atom": 18.87, "magnetic_order": "none", "dimensions_of_bonding": 3, "is_polar": false, "nearest_neighbours_Å": {"Si–O": 1.6}, "neighbours": {"Si1, Si2 and Si3": "4 O at 1.60 to 1.62 Å [SiO₄ tetrahedron]", "O1 and O2": "2 Si at 1.60 Å (160 to 180° apart)", "O3, O4, O5, O6, O7 and O8": "2 Si at 1.60 to 1.62 Å (147 to 149° apart)"}, "shortest_distances_of_other_pairs_Å": {"Si–Si": 3.09}, "lowest_mixture_of_other_formulas": [{"formula": "Si6O13", "space_group": "C2/m", "share_of_atoms": 0.745, "formation_energy_eV_per_atom": -2.693, "structure_is_from": "the Materials Project"}, {"formula": "Si5O8", "space_group": "P1", "share_of_atoms": 0.255, "formation_energy_eV_per_atom": -2.453, "structure_is_from": "the Materials Project"}], "energy_above_that_mixture_meV_per_atom": -369}, "measured": ["Measured at 298 K: a = 10.336 Å, b = 15.018 Å, c = 8.864 Å and β = 105.36° (Yang et al., Journal of the American Chemical Society, 2004; COD 4112881). The relaxed volume is 2.4% larger. In the measured cell, the relaxed fractional coordinates put every atom within 0.09 Å of its measured place.", "Measured on SiO2 (phase not stated): band gap 9.0 eV (indirect).", "Measured on SiO2 (amorphous, fused silica): band gap 9.0 eV (298 K).", "Measured on SiO2 (phase not stated): band gap 9.0 eV (300 K).", "Measured on SiO2 (quartz, P3121): cohesive energy 434 kcal/mol, or 6.27 eV per atom.", "Measured on SiO2 (amorphous, silica glass): cohesive energy 6.42 eV per atom (mean atomisation enthalpy).", "Measured on SiO2 (phase not stated): cohesive energy 6.43 eV per atom (heats of formation).", "Measured on SiO2 (amorphous, fused quartz): density 2200 kg/m³, or 2.2 g/cm³ (298 K).", "Measured on SiO2 (hexagonal): density 2650 kg/m³ (298 K).", "Measured on SiO2 (hexagonal quartz-like): density 2.65 g/cm³.", "Measured on SiO2 (phase not stated): formation enthalpy -217.7 kcal/mol (298 K, crystalline).", "Measured on SiO2 (alpha quartz, P3121): formation enthalpy -910.94 kJ/mol, or -3.1471 eV/atom.", "Measured on SiO2 (low quartz (α), P3121): formation enthalpy -910.7 kJ/mol (298 K).", "Measured on SiO2 (P42/mnm): optical gap 8.75 eV (single crystal, 290 K, optical absorption threshold).", "Measured: volume 20.74 Å³/atom (diffraction).", "Measured: volume 18.43 Å³/atom (298 K, diffraction)."], "notes_on_the_results": {"notes": ["Through its 4 O, each Si shares corners with 4 Si (Si–O–Si 147 to 180°).", "The crystal lies 21 meV per atom above another structure of this formula, a measured one (COD 9005017) in space group P3_221. That structure has a formation energy of −3.021 eV per atom and 12.6 Å³ per atom, and is listed with 9 atoms in its primitive cell. On its own mesh of k-points, that structure's gap is 6.6 eV in r²SCAN.", "No moments survive from a start with parallel spins.", "The band gap is direct, at Γ. The valence bands are as high at the zone-boundary point k = (0, 1, 0), to within 0.01 eV. Here k is in the reciprocal axes of the conventional cell."]}, "run_times": {"relaxation_and_ground_state": ["The learned potential PET-MAD, first guess at the structure, which DFT may not use (36 atoms): 13 s on 4 vCPUs (Intel Xeon).", "r²SCAN single point, 2 runs (36 atoms): 27 s (64 k-points) and 32 s (18 k-points, spin-polarised) on 4 vCPUs.", "r²SCAN relaxation (36 atoms, 18 k-points, 6 steps): 24 s on 4 vCPUs (Intel Xeon 6975P-C).", "r²SCAN single point with band energies (36 atoms, 18 k-points, bands at 44 k-points): 3 s on one H100 GPU.", "r²SCAN single point with band energies (36 atoms, 18 k-points, bands at 20 k-points): 26 s on 4 vCPUs (Intel Xeon 6975P-C).", "Together these used 8.1 vCPU-minutes and 3 s of an H100."]}}